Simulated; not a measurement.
{"film": "amorphous In–Ga–Zn oxide (In:Ga:Zn = 2:3:1)", "defect": "an oxygen vacancy", "method": "Plane-wave PAW DFT in VASP 6.6.1, with the potentials In_d, Ga_d_GW, Zn, O and H, at 450 eV, in a periodic amorphous cell of about 72 metal atoms, made self-consistent at the one k-point (¼, ¼, ¼). Each run begins with a rough one in PBEsol, which in a charged cell gives a BRMIX warning, as it starts from neutral atoms. Every run is a single point at a structure that r²SCAN relaxed in our DFT code, in a cell that a learned potential had quenched. A defect's structure is a minimum from a search about one site. It needn't be the lowest there, nor its charge the stable one. The cell has one defect for about 100 O, and a uniform background cancels any charge. Its O are matched to the perfect film's by the least movement, which also names any vacant site, and a distance from the defect is from the nearest of that site and its H. r²SCAN and LAK are meta-GGAs, and HSE06 is a screened hybrid. A quadrupole coupling, as NMR sees it, is C_Q = eQV_zz/h, where V_zz is the largest principal value in size of the electric field gradient at the nucleus, with the atoms at rest and no spin. η is that tensor's asymmetry, from 0 to 1, and near 1 the sign of C_Q means little. Q is 2.85783 for ²H, −25.58 for ¹⁷O, 772 for ¹¹⁵In, 107 for ⁷¹Ga and 122 for ⁶⁷Zn, in mb (Pyykkö, Mol. Phys. 116, 1328, 2018), the last good to 8%. The cores are frozen, so their polarisation is left out. The atoms described are any H, any hydroxyl's O, the nearest metal to any H on metal and, where electrons are trapped, the nearby metal or pair of metals whose spheres gain most s electrons in r²SCAN. Beside an H, those must also match the metals that hold the electrons in our DFT code. If that leaves no O or no metal, the most changed one is added, which is that within 4 Å whose 1s level the defect moves most, up or down. In, Ga and Zn count as bonded to O within 2.65, 2.35 and 2.5 Å, and to H within 2.45, 2.2 and 2.25, and H to O within 1.3.", "film's_making": "The film is modelled by 8 cubic, periodic and stoichiometric cells of 174 atoms, with no surface and no hydrogen of their own. A learned potential cooled each from a melt, at 10 K/ps from 1,900 to 700 K, at no pressure. r²SCAN relaxed the cells to zero pressure, though a cube keeps a shear stress of about 1 GPa, and aged them: it put a vacancy (neutral, and +2) or a proton at each O, or a hydride beside each metal atom, relaxed, undid that and relaxed again, and kept any form that was over 0.04 eV lower with no O–O or metal–metal bond. A wider search can still find lower ones. A sputtered or ALD film isn't made so, and its structure may differ.", "known_errors": "Against PySCF's r²SCAN with all electrons in 11 small molecules, the gradients at In, Ga and Zn were on average 10 to 12% too small with the usual potentials, and 2 to 4% with semicore ones, which free the next s and p shells. With either they were about 4% too small at O, and 3% too large at H. In four cells of amorphous InGaZnO₄, semicore potentials raised In's by 10%, Ga's by 9% and Zn's by 4%. No value here is corrected for that. In five defects' cells with the usual potentials, a cutoff of 600 eV or four k-points moved an element's in r²SCAN by under 1% on average. No larger cell was tried, and no second code has repeated a film.", "lab_check": "Against seven measured couplings of Zn, Ga and O in crystalline oxides and hydroxides, r²SCAN's median miss was 20%, which misses our bar of 15%, LAK's 20% and HSE06's 18%. r²SCAN's were 20 to 26% too small at three Ga, 43% at the one Zn, and up to 17% too large at three O. With semicore potentials, which we tried afterwards, its median miss was 18%. We found none at In or H, or in a film.", "series": "Quadrupole couplings: oxygen vacancies in amorphous In–Ga–Zn oxide (In:Ga:Zn = 2:3:1)", "cell": {"name": "cell 1, site 82", "atoms_with_no_defect": "In24 Ga36 Zn12 O102", "side_Å": 13.03, "film's_density_g/cm³": 5.81}, "charge": "+2", "metals_about_the_vacant_site_in_the_perfect_film": "In2GaZn", "atoms_within_4_Å_of_the_defect_or_described_below,_by_their_numbers_in_this_cell,_xyz_in_Å": "the vacant site: 0.00 0.00 0.00; O 102: 1.52 0.02 -0.16; Ga 30: 0.73 0.37 1.51; Zn 63: 0.96 -1.79 -0.61; O 82: -1.11 -0.05 1.81; O 109: -1.47 -0.08 -1.71; In 23: -0.12 1.48 -1.86; In 14: -2.40 -0.79 0.12; O 103: -1.02 -2.57 -0.32; O 97: -1.37 2.57 -0.33; O 89: 1.07 2.09 1.95; O 91: 1.28 -0.94 2.75; O 90: 1.34 2.77 -1.18; O 84: 0.73 -2.45 -2.41; In 1: 0.24 3.48 0.60; O 136: 0.87 0.58 -3.62; O 106: 2.04 -3.20 0.29; In 12: 3.75 0.52 -0.59; In 0: -0.72 -1.39 3.53; O 167: -3.79 0.76 0.45; Ga 49: -2.28 -0.84 -3.17", "about_this_form": ["The film doesn't go back once this defect is undone, so its changes include a lasting rearrangement."], "nuclei": [{"nucleus": "¹⁷O of atom 102", "is": "the most changed O within 4 Å", "neighbours_(and_how_many_O_each_metal_has)": "Ga at 1.88 Å (4 O), Zn at 1.94 Å (4 O), In at 2.33 Å (5 O)", "from_the_defect_Å": 1.53, "in_the_perfect_film": "Ga at 1.84 Å (4 O), Zn at 2.02 Å (4 O), In at 2.04 Å (5 O)", "moved_from_there_Å": 1.03, "in_the_perfect_film_in_r²SCAN": {"C_Q_MHz": 5.23, "η": 0.45}, "C_Q_MHz": {"r²SCAN": 3.91, "LAK": 3.75, "HSE06": 4.06}, "η": {"r²SCAN": 0.78, "LAK": 0.78, "HSE06": 0.8}}, {"nucleus": "¹¹⁵In of atom 12", "is": "the most changed metal within 4 Å", "neighbours": "O at 2.06, 2.10, 2.14, 2.33 and 2.54 Å; nearest metal Ga at 3.12 Å", "from_the_defect_Å": 3.83, "in_the_perfect_film": "O at 2.04, 2.08, 2.10, 2.15 and 2.20 Å; nearest metal Ga at 2.95 Å", "moved_from_there_Å": 0.43, "in_the_perfect_film_in_r²SCAN": {"C_Q_MHz": 260, "η": 0.72}, "C_Q_MHz": {"r²SCAN": -320, "LAK": -316, "HSE06": -338}, "η": {"r²SCAN": 0.31, "LAK": 0.32, "HSE06": 0.31}}], "other_atoms_within_4_Å": {"columns": "the atom (and its neighbours), its distance from the defect in Å, C_Q in MHz in the perfect film in r²SCAN, the same here in r²SCAN, LAK and HSE06, and η here in r²SCAN", "rows": ["Ga 30 (4 O) 1.72 -19.4 16.1 16.0 16.7 0.55", "Zn 63 (4 O) 2.12 30.3 22.2 22.6 22.5 0.69", "O 82 (In2Ga, was In3Zn) 2.13 2.54 2.80 2.63 2.93 0.57", "O 109 (In2Ga) 2.26 4.12 5.79 5.43 6.05 0.27", "In 23 (5 O, was 6 O) 2.38 -273 -303 -302 -321 0.66", "In 14 (6 O) 2.52 -183 116 116 120 0.68", "O 103 (InGa2Zn, was InGa2) 2.78 4.21 2.32 2.22 2.42 0.84", "O 97 (In4) 2.93 -2.35 2.60 2.40 2.74 0.83", "O 89 (InGaZn) 3.05 5.14 4.98 4.66 5.20 0.55", "O 91 (InGa2) 3.18 5.04 4.22 3.88 4.48 0.71", "O 90 (In3) 3.29 -4.41 -4.56 -4.24 -4.82 0.56", "O 84 (InGaZn) 3.51 5.26 4.79 4.46 4.99 0.73", "In 1 (6 O) 3.54 96 -118 -117 -124 0.67", "O 136 (In2Ga) 3.77 5.31 5.19 4.86 5.42 0.23", "O 106 (In2Zn2) 3.80 -1.96 -1.80 -1.66 -1.90 0.41", "In 0 (5 O) 3.86 323 320 315 338 0.63", "O 167 (In2Ga) 3.89 5.65 4.81 4.41 5.07 0.15", "Ga 49 (4 O) 3.99 14.6 17.8 17.8 18.4 0.18"]}, "run_times": ["r²SCAN ground state, with core levels and field gradients, in VASP, 2 runs (173 to 174 atoms): 530 to 693 s each on 16 vCPUs (AMD EPYC, Intel Xeon).", "LAK ground state, with core levels and field gradients, in VASP (173 atoms): 1,005 s on 16 vCPUs (AMD EPYC).", "HSE06 ground state, with core levels and field gradients, in VASP (173 atoms): 3,971 s on 16 vCPUs (AMD EPYC)."]}